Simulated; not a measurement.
{"formula": "C12H8Hg2I4N6", "space_group": "P-1", "property": "surface energy and band edges", "of": {"face": "(1 1 1)", "terminations": ["I (out of C2N2I), with I at 1.30 Å beneath it as cut", "2 H, with H at 0.42 Å, C2N2 (out of C2N2I) at 0.87 Å and CN at 1.26 Å beneath it as cut"]}, "method": {"name": "r²SCAN+rVV10 on a slab, with HSE06 for the band edges that are marked so", "program": "dft", "known_error": "In our tests on ten faces, ionisation energies were on average 0.4 eV off in HSE06 and 0.8 in r²SCAN, and up to 1.1 and 1.7 too low (MgO), and seven faces' affinities 0.3 and 0.4 eV off on average, and up to 0.9 and 1.2; the surface energy is untested."}, "notes": ["The band edges are the crystal's own, and leave out the face's states in the gap, which either side may hold.", "Layers, chains or molecules can stay where the learned potential left them, with forces under the limit, so the outer atoms' moves are unsure.", "The cut isn't flat, but goes round some atoms.", "The cut breaks 2.3 Hg–N (2.49 to 2.75 Å) bonds per nm², for the two new faces together.", "The slab's two sides differ, so its energy and stress are their means, and any pair of numbers is in the order of the terminations.", "The slab is bare and stoichiometric. A learned potential (PET-OMat) chose its cut and starting positions, from which r²SCAN+rVV10 relaxed it, with its middle held. A reconstruction may have been missed.", "The remaining notes are on the crystal's structure and ground state.", "Without spin–orbit coupling, a narrow gap in r²SCAN+rVV10 of a compound of Sb, Te, Hg or Tl can be too wide as well as too narrow.", "With spin–orbit coupling a gap in r²SCAN+rVV10 is usually too narrow, so it needn't be nearer the real one than the gap without."], "structure": {"cell": {"a": 7.11, "b": 7.937, "c": 9.643, "alpha": 84.15, "beta": 77.32, "gamma": 67.41}, "sites": [["Hg", "2i", 0.2485, 0.0742, 0.1573], ["C", "2i", 0.0753, 0.6727, 0.2884], ["C", "2i", 0.1194, 0.5097, 0.2236], ["C", "2i", 0.1475, 0.6668, 0.412], ["C", "2i", 0.2608, 0.4987, 0.467], ["C", "2i", 0.2941, 0.3422, 0.3963], ["C", "2i", 0.4039, 0.1599, 0.4523], ["N", "2i", 0.2248, 0.348, 0.2766], ["N", "2i", 0.3614, 0.0205, 0.4183], ["N", "2i", 0.4595, 0.857, 0.466], ["H", "2i", -0.0133, 0.8006, 0.2411], ["H", "2i", 0.0677, 0.5091, 0.1259], ["H", "2i", 0.1167, 0.7907, 0.466], ["H", "2i", 0.3183, 0.4877, 0.564], ["I", "2i", 0.1678, 0.8016, 0.8265], ["I", "2i", 0.4248, 0.253, 0.8876]], "relaxed_in": "r²SCAN+rVV10", "starting_structure": "a measured one from the Crystallography Open Database", "slab": {"atoms": 96, "thickness_A": 17.0, "surface_cell": {"a": 8.38, "b": 10.65, "gamma": 76.0}}}, "values": {"mean_surface_energy_J_per_m2": 0.18, "ionisation_energy_eV": [6.85, 5.81], "electron_affinity_eV": [5.66, 4.61], "ionisation_energy_hse06_eV": [7.22, 6.15], "electron_affinity_hse06_eV": [5.25, 4.17], "filled_surface_states_above_valence_top_eV": 0.15, "mean_tensile_surface_stress_averaged_over_directions_N_per_m": 0.0, "outer_atoms_move_out_from_slab_middle_A": [{"I": -0.05}, {"H": 0.08}]}, "ground_state": {"method": "r²SCAN+rVV10", "program": "dft", "energy_above_hull_meV_per_atom": 293, "magnetic_order": "none"}, "notes_on_the_results": {"notes": ["The values leave out spin–orbit coupling, which takes the crystal's gap from 1.20 to 1.07 eV, and can move both band edges.", "Another cut of this face gives 0.2 J/m².", "The remaining notes are on the crystal's structure and ground state.", "Its volume ends 5% smaller than in the measured structure from which it began. The calculation leaves out thermal and zero-point expansion."]}, "run_times": {"this_property": ["The learned potential PET-OMat, first guess at the structure, which DFT may not use (32 atoms): 24 s on 4 vCPUs (AMD EPYC).", "The learned potential PET-OMat, screening and relaxations of candidate slabs, 3 runs (at most 128 atoms): from 5.5 min (1 face) to 28 min (15 faces) on 16 vCPUs (AMD EPYC), summing to 40 min.", "r²SCAN+rVV10 single point, 21 runs: from 7 s (32 atoms, 30 k-points) to 3.9 min (160 atoms, 12 k-points, cell with vacuum) on 16 vCPUs (AMD EPYC), summing to 16 min.", "r²SCAN+rVV10 relaxation in a fixed cell, 10 runs (cell with vacuum): from 47 s (64 atoms, 4 k-points, 9 steps) to 11 min (160 atoms, 6 k-points, 23 steps) on 16 vCPUs (AMD EPYC), summing to 33 min.", "r²SCAN+rVV10 single point with band energies, 7 runs: from 9 s (32 atoms, 18 k-points, bands at 1 k-point) to 6.1 min (160 atoms, 12 k-points, bands at 17 k-points, cell with vacuum) on 16 vCPUs (AMD EPYC), summing to 14 min.", "HSE06 single point with band energies (32 atoms, 36 k-points, bands at 4 k-points): 47 s on 32 vCPUs (AMD EPYC).", "HSE06 single point, 5 runs (cell with vacuum): from 87 s (64 atoms, 4 k-points) to 3.8 min (96 atoms, 4 k-points) on 16 vCPUs (AMD EPYC), summing to 10 min.", "Together these used 30 vCPU-hours.", "These runs were for 5 cuts of its faces together."]}}